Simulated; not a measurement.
{"formula": "CaAg4Zn2", "space_group": "I4/mmm", "property": "orbital make-up of the electronic states", "method": {"name": "r²SCAN, with Löwdin's projections of the states", "program": "our DFT code", "known_error": "In our tests on 61 crystals, our DFT code and VASP agreed within 0.05 eV on a centre and 1 point on a share nine times in ten, but another choice of orbitals often changes a share by 10 to 60% of itself, and typically moves a centre by 0.1 eV, or by 0.3 for an early metal's d and 0.7 for a metal's p."}, "notes": ["Our DFT code projects the states on free atoms' orbitals, made orthogonal by Löwdin's method, and our own script averages over energy, so counts and shares are approximate.", "A shell's centre is the mean energy of the middle 80% of its filled states, over all its element's atoms, and its marks are the means around their 10% and 90% points. Its count includes its share of the bonds, so a formally empty shell has one too.", "In our tests against measurement (in arXiv:1505.05245 and arXiv:2007.11150), r²SCAN put the d states of Zn and Cd 1.6 to 3.2 eV too high.", "Energies are from the Fermi level, and states are counted down to −12 eV, or −17 for Zn 3d. A shell may have gaps between its marks, so its centre is a mean and needn't be a level. Weight in a distant band can pull a mark far out, and the centre too.", "Densities of states are of both spins, and are converged to about 5%, except beside narrow peaks and in dips. Those at the Fermi level are averaged over about 0.1 eV, so beside a steep edge they take in its tail.", "The empty d shell of Ca is projected on for the shares, and not for the counts.", "The d shell of Ca is wide enough to take in part of the neighbours' states, so its weight at the Fermi level can be too high."], "caution": "Some of these results are doubtful; see the notes after them.", "structure": {"cell": {"a": 6.98, "c": 5.271}, "sites": [["Ca", "2a", 0, 0, 0], ["Ag", "8h", 0.3026, 0.3026, 0], ["Zn", "4d", 0, 0.5, 0.25]], "relaxed_in": "r²SCAN", "starting_structure": "a calculated one from the Alexandria database"}, "values": {"filled_shells": {"Ag 4d": {"electrons_per_atom": 9.9, "centre_eV": -5.19, "lower_mark_eV": -6.2, "upper_mark_eV": -4.1}, "Zn 3d": {"electrons_per_atom": 10.0, "centre_eV": -7.57, "lower_mark_eV": -7.9, "upper_mark_eV": -7.0}}, "states_at_the_fermi_level_per_eV_per_atom": 0.36, "mean_states_per_eV_per_atom_in_ranges_from_the_fermi_level": {"−1.5 to 0 eV": 0.28, "−0.3 to 0 eV": 0.34, "0 to 0.3 eV": 0.33, "0 to 1.5 eV": 0.35}, "shares_at_the_fermi_level_percent": {"Ca 3d": 23, "Ag 4d": 6, "Zn 3d": 1, "the rest": 71}, "states_at_the_fermi_level_per_eV_per_atom_of_its_element": {"Ca 3d": 0.57, "Ag 4d": 0.037, "Zn 3d": 0.007}}, "ground_state": {"method": "r²SCAN", "program": "our DFT code", "energy_above_hull_meV_per_atom": 21, "magnetic_order": "none"}, "notes_on_the_results": {"notes": ["Within 1.5 eV of the Fermi level the density of states, per eV and atom and averaged over about 0.1 eV, is highest (0.42) at +0.55 eV. Within 1.5 eV of the Fermi level it is lowest (0.22) at the upper end of that range.", "The rest of the states lies in shells that aren't named, such as most elements' outer s, or in no orbital, as between the atoms. At the Fermi level it is so large that the named shells are a poor description. Most metals' empty p shells aren't projected on, so their neighbours' counts and shares take in part of that weight.", "The remaining notes are on the crystal's structure and ground state.", "The crystal's relaxation began in space group Immm with 7 atoms in the primitive cell, and ended within 0.03 Å of the higher symmetry of space group I4/mmm."]}, "run_times": {"this_property": ["Our DFT code, r²SCAN single point with density of states, 2 runs (7 atoms, 9×9×9 k-mesh, 16×16×16 k-mesh for the density of states): 17 to 19 s each on 16 vCPUs (AMD EPYC).", "Of these, the runs added for the analysis of the shells (methods run: r²SCAN) used 5.1 vCPU-minutes.", "Of these, the runs added for the analysis of the Fermi level (methods run: r²SCAN) used 4.5 vCPU-minutes.", "A calculation may also rest on runs that weren't added for it."]}}